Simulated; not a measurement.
{"formula": "Cu6Au2Zn", "space_group": "C2/m", "property": "plasma frequency and Fermi velocity", "method": {"name": "r²SCAN", "program": "The DFT code and BoltzTraP2 26.3.1", "known_error": "In our tests on 28 metals, its plasma frequencies missed the measured ones by 13% in the median and were mostly too high, most of all in the magnets Fe and FeSn, at 1.7 and 2.6 times the measured."}, "notes": ["BoltzTraP2 interpolated the bands from 1272 irreducible k-points. The sums over the Fermi surface are at 300 K, without spin–orbit coupling. The plasma frequency is Drude's, unscreened. All electrons are taken to have one mean free path λ, which isn't calculated. Correlations that make electrons heavier are left out."], "values": {"plasma_frequency_eV": 6.53, "rms_fermi_velocity_1e5_m_per_s": 9.08, "resistivity_times_mean_free_path_1e-16_ohm_m2": 10.9, "lowest_plasma_frequency_eV": 6.1, "highest_plasma_frequency_eV": 7.2, "resistivity_times_mean_free_path_along_best_axis_1e-16_ohm_m2": 8.95, "resistivity_times_mean_free_path_along_worst_axis_1e-16_ohm_m2": 12.6}, "structure": {"cell": {"a": 7.599, "b": 4.971, "c": 6.621, "beta": 103.54}, "sites": [["Cu", "4i", 0.248, 0, 0.4963], ["Cu", "8j", 0.0366, 0.2552, 0.687], ["Au", "4i", 0.3186, 0, 0.9142], ["Zn", "2a", 0, 0, 0]], "relaxed_in": "r²SCAN", "starting_structure": "a calculated one from the Alexandria database"}, "ground_state": {"method": "r²SCAN", "program": "dft", "energy_above_hull_meV_per_atom": 73, "magnetic_order": "none"}, "notes_on_the_results": {"notes": ["The plasma frequency is 7.20 eV at 8° from a, 6.23 along b and 6.10 at 8° from the normal to the ab plane, with a root mean square of 6.53. On their own k-mesh, these sums have 0.27 states per eV and atom at the Fermi level.", "The resistivity times λ is 8.95 × 10⁻¹⁶ Ω m² at 8° from a, 11.9 along b and 12.6 at 8° from the normal to the ab plane, with a harmonic mean of 10.9."]}, "run_times": {"this_property": ["r²SCAN single point with band energies, 6 runs (9 atoms, 405 k-points): from 11 s (bands at 171 k-points) to 25 s (bands at 636 k-points) on 16 vCPUs (Intel Xeon), summing to 1.7 min.", "BoltzTraP2, band interpolation and Boltzmann transport, 3 runs (9 atoms, 7 bands): from 12 s (171 irreducible k-points) to 17 s (1,272 irreducible k-points) on 4 vCPUs (Intel Xeon), summing to 44 s.", "Together these used 30 vCPU-minutes."]}}